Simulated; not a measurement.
{"formula": "K2Mn(PO4)2", "space_group": "P-3", "property": "magnetic ground state among collinear orders", "method": {"name": "r²SCAN+U (U = 1.7 eV on Mn)", "program": "dft", "known_error": "On oxides and halides with a U in our tests, it told rightly whether a magnet has a net moment or is an antiferromagnet in 158 of 184, missed measured ordered moments by 0.3 μB on average, and gave an order to 10 of 11 that really have none. Its competing phases and elements may have used any of our builds. Put on one zero, their energies agreed within 0.13 meV per atom in nine of ten, but about one magnetic run in fifty ended in another state."}, "notes": ["The moments are spins alone, and a site's is that within a sphere whose radius is about 0.4 of its atom's shortest bond.", "In our tests on oxides, the gap in r²SCAN with a U missed measured ones by 0.5 eV on average, and was about as often too wide as too narrow."], "caution": "Some of these results are doubtful; see the notes after them.", "values": {"magnetic_order": "ferromagnetic", "kind_of_order_is_decided_in_this_method": false, "net_moment_μB_per_formula_unit": 3.0, "magnetisation_T": 0.19, "site_moments_μB": {"Mn": 2.61}, "list_of_orders": [{"order": "parallel spins", "energy_meV_per_magnetic_atom": 0}, {"order": "spins opposed in none of the Mn–Mn pairs at 4.85 Å and all at 8.96 Å", "energy_meV_per_magnetic_atom": 0.0}, {"order": "spins opposed in 2/3 of the Mn–Mn pairs at 4.85 Å and none at 8.96 Å", "energy_meV_per_magnetic_atom": 0.5}, {"order": "spins opposed in 2/3 of the Mn–Mn pairs at 4.85 Å and all at 8.96 Å", "energy_meV_per_magnetic_atom": 0.5}]}, "structure": {"cell": {"a": 4.851, "c": 8.962}, "sites": [["K", "2d", "1/3", "2/3", 0.3551], ["Mn", "1a", 0, 0, 0], ["P", "2d", "1/3", "2/3", 0.8234], ["O", "2d", "1/3", "2/3", 0.6537], ["O", "6g", 0.0575, 0.3419, 0.8768]], "relaxed_in": "r²SCAN+U (U = 1.7 eV on Mn)", "starting_structure": "a calculated one from the Open Quantum Materials Database"}, "ground_state": {"method": "r²SCAN+U", "program": "dft", "energy_above_hull_meV_per_atom": 0}, "notes_on_the_results": {"notes": ["By their coarse meshes of k-points, the list's energies can be several meV off.", "The lowest orders that were compared lie within 1 meV per magnetic atom of each other, so in this method the crystal would order only below about 10 K, if at all, unless other pairs of spins couple more strongly.", "The magnetic order is undecided, since the lowest states are too close to rank with confidence. One of them has opposed spins and no net moment, and the values are for another.", "This is the lowest state found from five collinear starts. The list's distances and energies, per Mn, are from rougher runs with fewer k-points, on the structure relaxed from parallel spins. With the full k-points, and relaxed only where that promised a gain, the best other state lies within 0.1 meV per Mn of it. The list leaves out the state without moments, which lies at +2947."]}}